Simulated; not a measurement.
{"formula": "Li2BeCl4", "space_group": "Pnma", "property": "effective masses", "method": {"name": "r²SCAN without spin–orbit coupling or phonons, as the bare bands' conductivity masses, averaged over each edge's carriers at 300 K", "program": "The DFT code and BoltzTraP2 26.3.1", "known_error": "In our tests against HSE06 with spin–orbit coupling, r²SCAN's mean masses were 8% off for the electrons of 12 semiconductors and 13% off for the holes of nine, which were mostly too light."}, "notes": ["A carrier's mass is the harmonic mean over directions.", "The distance to the next band is the least at one k-point, among the states within 0.1 eV of the edge.", "The remaining notes are on the crystal's structure and ground state.", "The gap of a halide in r²SCAN is typically 25 to 35% too narrow, by our tests."], "values": {"electron_mass_mₑ": 0.51, "electron_masses_by_direction_mₑ": {"along b": 0.45, "along a": 0.54, "along c": 0.56}, "electron_density_of_states_mass_mₑ": 0.5, "effective_density_of_conduction_states_at_300_K_per_cm3": 9e+18, "conduction_bottom_at": "Γ", "distance_to_the_next_conduction_band_eV": 0.53, "hole_mass_mₑ": 2.9, "hole_masses_by_direction_mₑ": {"along b": 2.1, "along a": 3.0, "along c": 4.7}, "hole_density_of_states_mass_mₑ": 2.6, "effective_density_of_valence_states_at_300_K_per_cm3": 1.1e+20, "valence_top_at": "Γ", "distance_to_the_next_valence_band_eV": 0.0}, "structure": {"cell": {"a": 12.469, "b": 7.301, "c": 5.792}, "sites": [["Li", "4a", 0, 0, 0], ["Li", "4c", 0.2317, 0.25, 0.4904], ["Be", "4c", 0.4114, 0.25, 0.8967], ["Cl", "4c", 0.0633, 0.25, 0.7389], ["Cl", "4c", 0.4096, 0.25, 0.2426], ["Cl", "8d", 0.1633, 0.5269, 0.2571]], "relaxed_in": "r²SCAN", "starting_structure": "a calculated one from the Materials Cloud three-dimensional crystals database, as copied in the data set Massive Atomic Diversity"}, "ground_state": {"method": "r²SCAN", "program": "dft", "energy_above_hull_meV_per_atom": 0, "magnetic_order": "none"}, "run_times": {"this_property": ["r²SCAN single point with band energies, 5 runs (28 atoms, 16 k-points): from 10 s (bands at 28 k-points) to 39 s (bands at 320 k-points) on 16 vCPUs, summing to 2.3 min.", "r²SCAN single point with band energies (28 atoms, 16 k-points, bands at 9 k-points): 27 s on 4 vCPUs (AMD EPYC).", "BoltzTraP2, band interpolation and Boltzmann transport (28 atoms, 14 bands, 306 irreducible k-points): 9 s on 4 vCPUs (Intel Xeon).", "Together these used 39 vCPU-minutes."]}}